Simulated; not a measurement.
{"formula": "CsCaBi", "space_group": "P4/nmm", "property": "refractive index and optical absorption", "method": {"name": "r²SCAN with spin–orbit coupling, by independent particles, with the shift that would give HSE06's gap without the coupling, and without excitons, local fields or phonons", "program": "dft", "known_error": "In our tests it missed 15 measured gaps of compounds of Tl, Pb or Bi by 0.4 eV on average, mostly too low, and eight refractive indices were 4% too high."}, "notes": ["Each transition is smeared by 0.1 eV, which limits how well an onset is placed.", "The remaining notes are on the crystal's structure and ground state.", "Without spin–orbit coupling, the gap in r²SCAN+rVV10 of a compound of Pb, Bi or Po can be far wider than the real one, as it is in PbTe and Bi₂Te₃.", "With spin–orbit coupling a gap in r²SCAN+rVV10 is usually too narrow, so it needn't be nearer the real one than the gap without."], "values": {"refractive_index_at_long_wavelengths": 2.66, "electronic_permittivity": 7.06, "refractive_index_at_589_nm": 3.43, "refractive_index_at_589_nm_by_polarisation": {"across c": 3.44, "along c": 3.41}, "birefringence_at_long_wavelengths": 0.01, "birefringence_at_589_nm": 0.035, "abbe_number": null, "onset_of_direct_absorption_at_1_per_μm_eV": 1.51, "onset_above_band_gap_eV": 0.21, "onset_of_direct_absorption_at_10_per_μm_eV": 2.01, "direct_absorption_at_589_nm_per_μm": 13, "efficiency_of_an_ideal_solar_cell_0.5_μm_thick_by_direct_absorption_percent": 26.6}, "structure": {"origin_choice": 2, "cell": {"a": 5.478, "c": 8.882}, "sites": [["Cs", "2c", 0.25, 0.25, 0.3652], ["Ca", "2a", 0.75, 0.25, 0], ["Bi", "2c", 0.25, 0.25, 0.809]], "relaxed_in": "r²SCAN+rVV10", "starting_structure": "a calculated one, made by putting other elements into a structure from the Materials Project or the Crystallography Open Database and relaxing it with the learned potential PET-OMat"}, "ground_state": {"method": "r²SCAN+rVV10", "program": "dft", "energy_above_hull_meV_per_atom": 0, "magnetic_order": "none"}, "notes_on_the_results": {"notes": ["Every transition is moved up by 0.03 eV, which without the coupling would make the least direct gap 1.81 eV, as in HSE06. The coupling narrows r²SCAN's least direct gap by 0.40 eV, to 1.38 eV, which the shift makes 1.41 eV. It narrows r²SCAN's band gap by 0.35 eV, and the same change turns the 1.65 eV in HSE06 into 1.30 eV.", "Some polarisation reaches 1 per μm at 1.48 eV, and at 1.60 eV all of them do, a spread of 0.13 eV. By axis, it is first reached at 1.48 eV across c and 1.60 eV along c.", "Up to 8 eV, the mean ε₂, smoothed by 0.1 eV, has a peak of 11 at 3.2 eV.", "Light of 589 nm lies above the direct gap, so the index there is the real part of a complex one, which we haven't tested and which can change fast with the wavelength. The mean index doesn't rise from 656 nm to 486, where it is 3.39 and 3.37, so it has no Abbe number.", "Sunlight (AM1.5G) offers 35.8 mA/cm² above the band gap of 1.30 eV, of which a film 500 nm thick on a mirror, with no reflection at its front, absorbs 28.9 by direct transitions. With only the radiative loss of a perfect absorber with that gap, a film's efficiency would be 26.6%.", "Without the coupling, by the same functional and shift, absorption would reach 1 per μm at 1.86 eV, which is 0.21 eV above its band gap of 1.65 eV; the spread between polarisations would be 0.15 eV; at 589 nm the absorption would be 3.4 per μm and the index 3.36; a film's efficiency would be 22.3%."]}, "run_times": {"this_property": ["r²SCAN single point, 2 runs (6 atoms): 6 s (150 k-points) and 10 s (36 k-points) on 4 vCPUs (Intel Xeon).", "r²SCAN single point with band energies, 3 runs (6 atoms, 36 k-points): from 9 s (bands at 44 k-points) to 15 s (bands at 16 k-points) on 4 vCPUs (Intel Xeon), summing to 35 s.", "HSE06 single point with band energies (6 atoms, 75 k-points, bands at 6 k-points): 18 s on 16 vCPUs (Intel Xeon).", "r²SCAN+SOC single point with band energies (6 atoms, 36 k-points, with a search for the band edges over many further k-points): 8 s on 16 vCPUs (Intel Xeon).", "r²SCAN+SOC single point with independent-particle optics (6 atoms, 75 k-points, 9,375-point k-mesh for the optics, 178 bands): 7.0 min on 16 vCPUs (Intel Xeon).", "r²SCAN single point with independent-particle optics (6 atoms, 75 k-points, 9,375-point k-mesh for the optics, 89 bands): 54 s on 16 vCPUs (Intel Xeon).", "r²SCAN single point with independent-particle optics (6 atoms, 64 k-points, 89 bands, k·p interpolation between the k-points): 46 s on 4 vCPUs (Intel Xeon).", "Together these used 2.3 vCPU-hours."]}}